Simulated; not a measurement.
{"formula": "MnTiV4O12", "space_group": "C2", "property": "electric field gradients and quadrupole couplings", "method": {"name": "r²SCAN+U (U = 1.7 eV on Mn, 1.4 eV on Ti and 1 eV on V)", "program": "dft", "known_error": "In our tests on 74 crystals, none a known magnet or with a U, 83 quadrupole couplings lay typically 10% from the measured ones, but small ones can be far off, and in four salts with nearly degenerate d orbitals Fe's Mössbauer splittings were mostly 1.6 to 3 times too large."}, "notes": ["The gradients are for atoms at rest. Vzz is the tensor's principal value of largest size. A coupling is the size of eQVzz/h, for the isotope's tabulated quadrupole moment Q (Stone, IAEA, INDC(NDS)-0833, 2021). A site's number counts its element's sites in the structure's order.", "The gradients are those of the magnetic state, whose order, uneven filling of the orbitals or slight distortion can give a site a gradient or an asymmetry that the structure's symmetry forbids. Where it makes a site's atoms differ, the largest is given. An NQR line leaves out the hyperfine field of that order, which would split it.", "The remaining notes are on the crystal's structure and ground state.", "In our tests on oxides, the gap in r²SCAN with a U missed measured ones by 0.5 eV on average, and was about as often too wide as too narrow.", "r²SCAN+U can choose the wrong magnetic order, or give one to a crystal that really has none."], "caution": "Some of these results are doubtful; see the notes after them.", "values": {"sites": {"Mn": {"Vzz_1e21_V_per_m2": -3.93, "asymmetry": 0.73, "isotope": "55Mn", "quadrupole_coupling_size_MHz": 31.3, "highest_NQR_line_MHz": 8.66}, "Ti": {"Vzz_1e21_V_per_m2": 2.27, "asymmetry": 0.41, "isotope": "49Ti", "quadrupole_coupling_size_MHz": 13.6, "highest_NQR_line_MHz": 2.86}, "V1": {"Vzz_1e21_V_per_m2": 3.43, "asymmetry": 0.01, "Vzz_axis": "at 78° to its shortest bond (to O)", "isotope": "51V", "quadrupole_coupling_size_MHz": 4.32, "highest_NQR_line_MHz": 0.925}, "V2": {"Vzz_1e21_V_per_m2": 2.33, "asymmetry": 0.73, "Vzz_axis": "at 60° to its shortest bond (to O)", "isotope": "51V", "quadrupole_coupling_size_MHz": 2.92, "highest_NQR_line_MHz": 0.591}, "O1": {"Vzz_1e21_V_per_m2": 3.35, "asymmetry": 0.65, "isotope": "17O", "quadrupole_coupling_size_MHz": 2.08, "highest_NQR_line_MHz": 0.582}, "O2": {"Vzz_1e21_V_per_m2": 2.43, "asymmetry": 0.9, "isotope": "17O", "quadrupole_coupling_size_MHz": 1.5, "highest_NQR_line_MHz": 0.404}, "O3": {"Vzz_1e21_V_per_m2": -2.53, "asymmetry": 0.85, "isotope": "17O", "quadrupole_coupling_size_MHz": 1.57, "highest_NQR_line_MHz": 0.425}, "O4": {"Vzz_1e21_V_per_m2": 3.76, "asymmetry": 0.58, "isotope": "17O", "quadrupole_coupling_size_MHz": 2.33, "highest_NQR_line_MHz": 0.66}, "O5": {"Vzz_1e21_V_per_m2": 3.69, "asymmetry": 0.4, "isotope": "17O", "quadrupole_coupling_size_MHz": 2.28, "highest_NQR_line_MHz": 0.664}, "O6": {"Vzz_1e21_V_per_m2": -3.82, "asymmetry": 0.51, "isotope": "17O", "quadrupole_coupling_size_MHz": 2.36, "highest_NQR_line_MHz": 0.678}}}, "structure": {"cell": {"a": 10.504, "b": 8.954, "c": 5.562, "beta": 107.86}, "sites": [["Mn", "2a", 0, -0.0038, 0], ["Ti", "2b", 0, 0.1739, 0.5], ["V", "4c", 0.2193, 0.6921, 0.0511], ["V", "4c", 0.2197, 0.4872, 0.5696], ["O", "4c", 0.1051, 0.0282, 0.3983], ["O", "4c", 0.1082, 0.1688, 0.8616], ["O", "4c", 0.1272, 0.3317, 0.4704], ["O", "4c", 0.1545, 0.6289, 0.746], ["O", "4c", 0.162, 0.5933, 0.2539], ["O", "4c", 0.1835, 0.879, 0.0763]], "relaxed_in": "r²SCAN+U (U = 1.7 eV on Mn, 1.4 eV on Ti and 1 eV on V)", "starting_structure": "a calculated one from the Alexandria database"}, "ground_state": {"method": "r²SCAN+U", "program": "dft", "energy_above_hull_meV_per_atom": 58, "magnetic_order": "ferromagnetic", "kind_of_order_is_decided_in_this_method": false}, "notes_on_the_results": {"notes": ["By Löwdin's projections, V1's d orbitals hold 3.22 electrons, and dxy + dx²−y² − (dxz + dyz)/2 − dz² is +0.12, with z along the axis of Vzz; V2's d orbitals hold 3.17 electrons, and dxy + dx²−y² − (dxz + dyz)/2 − dz² is +0.06, with z along the axis of Vzz. These counts move charge from anions to cations, so they compare only between sites with like neighbours, and to about 0.03 electron. A positive imbalance makes Vzz more positive, but uneven p orbitals, which aren't counted, often outweigh it.", "Where the asymmetry is near 1, Vzz's sign and axis say little.", "The remaining notes are on the crystal's structure and ground state.", "The magnetic order is undecided, since the lowest states are too close to rank with confidence.", "The gap depends on the order: in r²SCAN+U and on the same k-points, another state, with opposed spins and no net moment, has a gap that is 0.27 eV wider.", "The electrons with a U may settle in several states, and this is the lowest that a search found in this cell."]}, "run_times": {"this_property": ["r²SCAN+U single point with electric field gradients (18 atoms, 168 k-points, spin-polarised): 64 s on 16 vCPUs (AMD EPYC).", "r²SCAN+U single point (18 atoms, 168 k-points, spin-polarised): 48 s on 16 vCPUs (AMD EPYC).", "Together these used 30 vCPU-minutes."]}}